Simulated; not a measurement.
{"formula": "V6GaSi", "space_group": "Pm-3", "property": "surface energy and work function", "of": {"face": "(1 1 0)", "termination": "half a plane of V, with 2 V at 0.83 Å and GaSi at 1.67 Å beneath it as cut"}, "method": {"name": "r²SCAN on a slab", "program": "dft", "known_error": "In our r²SCAN tests on four faces of Fe and Ni, work functions were 0.25 to 1.0 eV too low, and Fe's mean surface energy matched measurement; other magnets' are untested."}, "notes": ["The slab was started in the crystal's magnetic order, and no other was tried at the face.", "The surface stress is rough: in our test on one face of a metal, it went from 0.8 to 1.9 N/m with the mesh and the thickness.", "The cut leaves half of one plane on each side, and a face that ends in a whole plane can have very different values.", "The cut breaks 44.5 V–V (2.29 to 2.89 Å), 12.7 V–Ga (2.65 Å) and 12.7 V–Si (2.62 Å) bonds per nm², for the two new faces together.", "The slab is bare and stoichiometric. A learned potential (PET-OMat) chose its cut and starting positions, from which r²SCAN relaxed it. A reconstruction may have been missed, and no other thickness was tried."], "caution": "Some of these results are doubtful; see the notes after them.", "values": {"surface_energy_J_per_m2": 2.55, "work_function_eV": 3.95, "tensile_surface_stress_averaged_over_directions_N_per_m": -0.3, "outer_atoms_move_out_from_slab_middle_A": {"V": -0.24}}, "structure": {"cell": {"a": 4.716}, "sites": [["V", "6f", 0.2567, 0, 0.5], ["Ga", "1a", 0, 0, 0], ["Si", "1b", 0.5, 0.5, 0.5]], "relaxed_in": "r²SCAN", "starting_structure": "a calculated one from the Materials Project", "slab": {"atoms": 64, "thickness_A": 13.3, "surface_cell": {"a": 4.72, "b": 13.34, "gamma": 90.0}}}, "ground_state": {"method": "r²SCAN", "program": "dft", "energy_above_hull_meV_per_atom": 27, "magnetic_order": "ferromagnetic"}, "notes_on_the_results": {"notes": ["Those differ slightly, which adds to the error of any difference between the runs, and can by itself fail a check.", "Another cut of this face, which the learned potential puts about as low or lower, wasn't calculated to the end or failed a check.", "The remaining notes are on the crystal's structure and ground state.", "DFT often gives a metal weak moments that the real one lacks, so this one's may not be real."]}, "run_times": {"this_property": ["The learned potential PET-OMat, first guess at the structure, which DFT may not use (8 atoms): 7 s on 4 vCPUs (AMD EPYC).", "The learned potential PET-OMat, screening and relaxations of candidate slabs, 3 runs (at most 96 atoms): from 60 s (1 face) to 2.6 min (9 faces) on 16 vCPUs, summing to 5.0 min.", "r²SCAN relaxation in a fixed cell, with its SCF unconverged (24 atoms, 64 k-points, spin-polarised, cell with vacuum): 12 min on 16 vCPUs (Intel Xeon).", "r²SCAN relaxation in a fixed cell, 3 runs (spin-polarised, cell with vacuum): from 29 min (32 atoms, 48 k-points, 5 steps) to 77 min (24 atoms, 64 k-points, 5 steps) on 16 vCPUs (Intel Xeon), summing to 2.9 h.", "r²SCAN single point, 13 runs (spin-polarised): from 29 s (8 atoms, 2,016 k-points) to 19 min (64 atoms, 60 k-points, cell with vacuum) on 16 vCPUs (Intel Xeon), summing to 53 min.", "r²SCAN relaxation in a fixed cell, 4 runs (spin-polarised, cell with vacuum): from 3.2 min (64 atoms, 24 k-points, 6 steps) to 15 min (64 atoms, 24 k-points, 8 steps) on 16 vCPUs, summing to 40 min.", "Together these used 76 vCPU-hours.", "These runs were for 7 cuts of its faces together."]}}